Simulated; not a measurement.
{"formula": "C20H32CdN4O6S2", "space_group": "P-1", "property": "relaxed structure and formation energy", "method": {"name": "r²SCAN+rVV10", "program": "dft", "known_error": "On molecular and organic crystals with hydrogen in our tests, none with a Hubbard U, it put 14 formation energies 0.1 eV per atom below their measured enthalpies, and made volumes 5% too small, on average. Its competing phases and elements may have used any of our builds. Put on one zero, their energies agreed within 0.13 meV per atom in nine of ten, but about one magnetic run in fifty ended in another state."}, "notes": ["The hull is built from a list of measured and predicted phases of these elements, in the same method. Most of those were relaxed by a learned potential and then loosely by DFT, which in a few left the potential's cell as it was.", "The formation energy leaves out zero-point energy, which matters with so much hydrogen, and in our tests those of compounds rich in N–H bonds lay 0.06 to 0.19 eV per atom below their measured enthalpies.", "An organic compound can lie far above the hull and still keep, since its bonds change only over high barriers.", "The groups are judged by their atoms' distances, and leave out bonds to metals.", "A label such as N1 counts that element's sites, in the structure's order.", "The formation energy is relative to N₂ molecules, H₂ molecules, hcp Cd, graphite, O₂ molecules and orthorhombic S₈.", "Our list of phases has no other structure of this formula, so none was compared.", "The gap in r²SCAN+rVV10 is typically 20 to 30% too narrow, by our tests."], "structure": {"cell": {"a": 7.469, "b": 8.879, "c": 9.36, "alpha": 72.4, "beta": 84.32, "gamma": 71.44}, "sites": [["N", "2i", 0.0736, 0.2241, 0.8178], ["N", "2i", 0.1236, 1.0059, 0.2153], ["H", "2i", 0.0071, 0.404, 0.9325], ["H", "2i", 0.0052, 0.4867, 0.7342], ["H", "2i", 0.0391, 0.3135, 0.5812], ["H", "2i", 0.0288, 0.2608, 0.1914], ["H", "2i", 0.1193, 0.8506, 0.6983], ["H", "2i", 0.096, 0.1361, 0.3772], ["H", "2i", 0.168, 0.1018, 0.6543], ["H", "2i", 0.1817, 0.5889, 0.1723], ["H", "2i", 0.1648, 0.8433, 0.4366], ["H", "2i", 0.2137, 0.1983, 0.8365], ["H", "2i", 0.2534, 0.7521, 0.2903], ["H", "2i", 0.2578, 0.009, 0.1857], ["H", "2i", 0.3728, 0.5397, 0.9159], ["H", "2i", 0.39, 0.3838, 0.7421], ["H", "2i", 0.4007, 0.2616, 0.5993], ["H", "2i", 0.4073, 0.1125, 0.4181], ["Cd", "1a", 0, 0, 0], ["C", "2i", 0.03, 0.6089, 0.1718], ["C", "2i", 0.0272, 0.1454, 0.2752], ["C", "2i", 0.0456, 0.2008, 0.674], ["C", "2i", 0.1351, 0.8444, 0.3238], ["C", "2i", 0.4266, 0.5816, 0.8041], ["C", "2i", 0.4339, 0.4944, 0.7023], ["C", "2i", 0.4452, 0.3107, 0.4859], ["C", "2i", 0.4504, 0.2238, 0.3842], ["C", "2i", 0.4853, 0.7227, 0.7613], ["C", "2i", 0.4976, 0.546, 0.5546], ["O", "2i", 0.3135, 0.8193, 0.9859], ["O", "2i", 0.3426, 0.2541, 0.0229], ["O", "2i", 0.4695, 1.0017, 0.8046], ["S", "2i", 0.4819, 0.8316, 0.893]], "relaxed_in": "r²SCAN+rVV10", "before_relaxation": {"source": "a measured one from the Crystallography Open Database", "space_group": "P-1", "cell": {"a": 7.603, "b": 9.013, "c": 9.593, "alpha": 73.24, "beta": 84.12, "gamma": 72.19}, "sites": [["N", "2i", 0.0726, 0.2217, 0.831], ["N", "2i", 0.1231, 0.9995, 0.2112], ["H", "2i", 0.0056, 0.3877, 0.9428], ["H", "2i", 0.0176, 0.4626, 0.7743], ["H", "2i", 0.0374, 0.3051, 0.6143], ["H", "2i", 0.0384, 0.2327, 0.2085], ["H", "2i", 0.0904, 0.8665, 0.6977], ["H", "2i", 0.1009, 0.1164, 0.3627], ["H", "2i", 0.1468, 0.1205, 0.6643], ["H", "2i", 0.1535, 0.5966, 0.1571], ["H", "2i", 0.1552, 0.8392, 0.4093], ["H", "2i", 0.1958, 0.2061, 0.8379], ["H", "2i", 0.2351, 0.7581, 0.2829], ["H", "2i", 0.2417, 0.0017, 0.1893], ["H", "2i", 0.3898, 0.545, 0.8925], ["H", "2i", 0.4044, 0.3997, 0.728], ["H", "2i", 0.4137, 0.2729, 0.5809], ["H", "2i", 0.424, 0.1287, 0.415], ["Cd", "1a", 0, 0, 0], ["C", "2i", 0.0226, 0.6173, 0.1507], ["C", "2i", 0.0355, 0.1318, 0.2767], ["C", "2i", 0.0433, 0.2043, 0.6882], ["C", "2i", 0.1326, 0.8391, 0.3116], ["C", "2i", 0.4298, 0.5817, 0.7975], ["C", "2i", 0.4384, 0.4949, 0.698], ["C", "2i", 0.4528, 0.3107, 0.4857], ["C", "2i", 0.4596, 0.2232, 0.3862], ["C", "2i", 0.4811, 0.7239, 0.7552], ["C", "2i", 0.4967, 0.5463, 0.5536], ["O", "2i", 0.3035, 0.8278, 0.968], ["O", "2i", 0.3622, 0.2498, 0.0293], ["O", "2i", 0.4705, 0.9974, 0.7981], ["S", "2i", 0.4735, 0.8345, 0.8833]]}}, "values": {"formation_energy_eV_per_atom": -0.296, "energy_above_hull_meV_per_atom": 164, "cohesive_energy_eV_per_atom": 4.49, "band_gap_eV": 3.08, "gap_is_direct": false, "least_direct_gap_eV": 3.1, "density_g_per_cm3": 1.78, "volume_Å3_per_atom": 8.63, "magnetic_order": "none", "covalent_groups_of_non_metals_per_formula_unit": {"C4H12N2": 2, "C12H8O6S2": 1}, "dimensions_of_bonding": 1, "is_polar": false, "nearest_neighbours_Å": {"N–H": 1.02, "H–C": 1.08, "C–C": 1.39, "O–S": 1.46, "N–Cd": 2.32}, "neighbours": {"N1 and N2": "1 H at 1.02 Å, 2 C at 1.46 to 1.47 Å (C–N–C 113°) and 1 Cd at 2.32 to 2.37 Å", "H1, H2, H3, H4, H5, H6, H7, H8, H9, H11, H13, H14, H15 and H16": "1 C at 1.08 to 1.10 Å", "H10 and H12": "1 N at 1.02 Å, facing 1 O at 2.02 to 2.21 Å (N–H···O 134 to 162°)", "Cd": "4 N (2 at 2.32 and 2 at 2.37 Å) and 2 O at 2.40 Å [CdN₄O₂ octahedron, angles 79 to 101°]", "C1 and C2": "3 H at 1.09 to 1.10 Å and 1 N at 1.46 to 1.47 Å", "C3 and C4": "2 H at 1.09 to 1.10 Å (108° apart), 1 N at 1.47 Å and 1 C at 1.52 Å (N–C–C 111°)", "C5, C6, C7 and C8": "1 H at 1.08 Å and 2 C at 1.39 to 1.40 Å (C–C–C 120 to 122°)", "C9": "2 C at 1.39 Å (120° apart) and 1 S at 1.78 Å", "C10": "3 C (2 at 1.40 and 1 at 1.48 Å)", "O1": "1 S at 1.47 Å and 1 Cd at 2.40 Å (S–O–Cd 136°)", "O2 and O3": "1 S at 1.46 Å", "S": "3 O (2 at 1.46 and 1 at 1.47 Å) and 1 C at 1.78 Å"}, "lowest_mixture_of_other_formulas": [{"formula": "C", "share_of_atoms": 0.285}, {"formula": "NH3·H2O", "space_group": "Pbca", "share_of_atoms": 0.215, "formation_energy_eV_per_atom": -0.675}, {"formula": "H2O", "space_group": "R-3", "share_of_atoms": 0.185, "formation_energy_eV_per_atom": -1.067, "structure_is_from": "the Materials Project"}, {"formula": "(NH4)2S", "space_group": "Fm-3m", "share_of_atoms": 0.169, "formation_energy_eV_per_atom": -0.377, "structure_is_from": "OQMD"}, {"formula": "CH4", "space_group": "I-43m", "share_of_atoms": 0.115, "formation_energy_eV_per_atom": -0.258, "structure_is_from": "the Materials Project"}, {"formula": "CdS", "space_group": "P6_3mc", "share_of_atoms": 0.031, "formation_energy_eV_per_atom": -0.786, "structure_is_from": "the Materials Project"}], "energy_above_that_mixture_meV_per_atom": 164}, "measured": ["Measured at an unlisted temperature: a = 7.603 Å, b = 9.013 Å, c = 9.593 Å, α = 73.24°, β = 84.12° and γ = 72.19° (Cai et al., Journal of the Chemical Society, Dalton Transactions, 2001; COD 7010710). The relaxed volume is 6.4% smaller. In the measured cell, the relaxed fractional coordinates put every atom but H within 0.21 Å of its measured place, and every H within 0.39 Å. A measured place of H is often rough, above all where it was found with X-rays, which hardly see H and put it too near the atom that it is bonded to."], "notes_on_the_results": {"notes": ["DFT reaches this structure both by itself and after a learned potential has taken the relaxation's first steps. No distortion of lower symmetry was looked for, except any that an order of spins or orbitals brings, so the crystal may be unstable against one.", "Its volume ends 6% smaller than in the measured structure from which it began. The calculation leaves out thermal and zero-point expansion.", "Through its 4 N and 2 O, Cd shares corners with 2 S. Through its 3 O, S shares a corner with 1 Cd. That count leaves out C.", "The strongest bonds, judged by their lengths, form chains, and the shortest contact between those is H–O at 2.02 Å. Between atoms other than H it is N–O at 3.01 Å.", "No moments survive from a start with parallel spins.", "The band gap is indirect, from a point near k = (0.08, 0.16, −0.17) to the zone-boundary point k = (0.5, 0, 0.5). The least direct gap lies at the zone-boundary point k = (0.5, 0, 0.5). Here k is in the reciprocal axes of the conventional cell."]}, "run_times": {"relaxation_and_ground_state": ["The learned potential PET-MAD, first guess at the structure, which DFT may not use (65 atoms): 41 s on 4 vCPUs (Intel Xeon).", "r²SCAN+rVV10 single point, 2 runs (65 atoms, 18 k-points, spin-polarised): 17 to 20 s each on 16 vCPUs (AMD EPYC).", "r²SCAN+rVV10 relaxation, 5 runs (65 atoms): from 11 s (18 k-points, 2 steps) to 38 s (18 k-points, 13 steps) on 16 vCPUs (AMD EPYC), summing to 2.1 min.", "r²SCAN+rVV10 single point with band energies, 3 runs (65 atoms, 18 k-points): from 11 s (bands at 15 k-points) to 28 s (bands at 86 k-points) on 16 vCPUs (AMD EPYC), summing to 63 s.", "Together these used 64 vCPU-minutes."]}}